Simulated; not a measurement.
{"film": "amorphous In–Ga–Zn oxide (In:Ga:Zn = 2:1:3)", "defect": "an oxygen vacancy", "method": "Plane-wave PAW DFT in VASP 6.6.1, with the potentials In_d, Ga_d_GW, Zn, O and H, at 450 eV, in a periodic amorphous cell of about 72 metal atoms, made self-consistent at the one k-point (¼, ¼, ¼). Each run begins with a rough one in PBEsol, which in a charged cell gives a BRMIX warning, as it starts from neutral atoms. Every run is a single point at a structure that r²SCAN relaxed in our DFT code, in a cell that a learned potential had quenched. A defect's structure is a minimum from a search about one site. It needn't be the lowest there, nor its charge the stable one. The cell has one defect for about 100 O, and a uniform background cancels any charge. Its O are matched to the perfect film's by the least movement, which also names any vacant site, and a distance from the defect is from the nearest of that site and its H. r²SCAN and LAK are meta-GGAs, and HSE06 is a screened hybrid. A shift is a core electron's binding energy, as XPS sees it, less its element's mean in the perfect cell. An initial-state shift has no hole, and is that of the depth of r²SCAN's 1s level, for the metals too. A shift with the hole comes from the cost in total energy of taking an electron from one atom's O 1s, In 3d, Ga 2p or Zn 2p shell and out of the cell, while the valence electrons relax, without spin, and the atoms and the other core electrons are held. That cost less the 1s level's depth is set against its mean over eight O, or two atoms of that metal, drawn at random from the perfect cell, and the difference is added to the initial-state shift. A defect's cell is aligned with the perfect one on the levels of the half of the atoms that lie furthest from the defect. The atoms described are any hydroxyl's O, the nearest metal to any H on metal and, where electrons are trapped, the nearby metal or pair of metals whose spheres gain most s electrons in r²SCAN. Beside an H, those must also match the metals that hold the electrons in our DFT code. If that leaves no O or no metal, the most changed one is added, which is that within 4 Å whose 1s level the defect moves most, up or down. In, Ga and Zn count as bonded to O within 2.65, 2.35 and 2.5 Å, and to H within 2.45, 2.2 and 2.25, and H to O within 1.3.", "film's_making": "The film is modelled by 7 cubic, periodic and stoichiometric cells of 162 atoms, with no surface and no hydrogen of their own. A learned potential cooled each from a melt, at 10 K/ps from 1,900 to 700 K, at no pressure. 3 more of this film's cells were dropped for beginning to crystallise. r²SCAN relaxed the cells to zero pressure, though a cube keeps a shear stress of about 1 GPa, and aged them: it put a vacancy (neutral, and +2) or a proton at each O, or a hydride beside each metal atom, relaxed, undid that and relaxed again, and kept any form that was over 0.04 eV lower with no O–O or metal–metal bond. A wider search can still find lower ones. A sputtered or ALD film isn't made so, and its structure may differ.", "known_errors": "An initial-state shift can have the wrong sign beside a defect: in our first 450 or so defects, r²SCAN's hole added 0.4 to 1.0 eV at a hydroxyl, and took 0.3 to 1.0 eV from a metal with trapped electrons, 0.2 ± 0.1 from a hydride's metal and 0.1 ± 0.2 from an O beside a vacancy. Beside a charged defect that was alone, with no free carriers, the shifts would be roughly 0.2 eV higher for each positive charge and lower for each negative one, which can be 100% of them, and that isn't added. The few drawn atoms leave the zero of the shifts with a hole unsure by about 0.04 eV, or 8% of a shift of 0.5 eV. In five defects' cells, a cutoff of 600 eV or four k-points moved r²SCAN's shifts by at most 0.01 eV, or 2% of their mean size. Between gases, such shifts were within about 5% of those of PySCF with all electrons, though each metal had only two or three gases. No larger cell was tried, and no second code has repeated a film.", "lab_check": "Against hydroxyls' measured O 1s shifts in eight crystalline hydroxides and oxyhydroxides, r²SCAN's were 14% (0.16 eV) off on average, mostly too small, which passes our bar of 25%. LAK's and HSE06's were 12% off. In amorphous InGaZnO₄, ZnGa₂O₄ and ZnAl₂O₄, seven separations of O 1s from a metal's line, less the same in that metal's own oxide, were 92% (0.23 eV) off in r²SCAN, which misses that bar, though the sources themselves scatter by 0.1 to 0.3 eV. The shifts of metal–metal bonds in GaSe and InSe had the right sign and were 33% too small, but are too few for a test. No shift at a vacancy or a hydride was checked.", "series": "XPS shifts: oxygen vacancies in amorphous In–Ga–Zn oxide (In:Ga:Zn = 2:1:3)", "cell": {"name": "cell 7, site 161", "atoms_with_no_defect": "In24 Ga12 Zn36 O90", "side_Å": 12.76, "film's_density_g/cm³": 6.06}, "charge": "0", "metals_about_the_vacant_site_in_the_perfect_film": "In2Zn2", "atoms_within_4_Å_of_the_defect_or_described_below,_by_their_numbers_in_this_cell,_xyz_in_Å": "the vacant site: 0.00 0.00 0.00; In 9: -0.19 1.25 0.34; Zn 56: 0.62 -1.33 1.51; In 11: 0.72 0.32 -2.23; O 150: -2.18 1.65 -0.51; O 93: -0.68 1.75 2.26; O 96: 0.27 2.39 -1.71; O 121: 1.46 -1.61 -2.09; Zn 63: -3.05 -0.20 -0.19; O 94: -1.22 -0.40 -2.80; O 120: -2.53 -0.44 1.72; Zn 61: 2.70 1.22 0.92; O 117: 2.49 -0.56 1.85; O 138: 2.67 1.27 -1.10; O 100: 0.79 -3.08 0.61; O 133: 1.52 2.85 0.91; O 75: -2.59 -2.16 -0.55; Zn 60: -1.14 -3.45 0.22; Zn 44: -1.79 -2.20 -2.37; Zn 57: 2.23 -2.90 -0.85; Ga 24: -2.32 1.14 2.74; O 140: 0.23 -1.73 3.44", "atoms": [{"line": "O 1s of atom 100", "is": "the most changed O within 4 Å", "neighbours_(and_how_many_O_each_metal_has)": "Zn at 1.94 Å (3 O), Zn at 1.97 Å (3 O), Zn at 2.01 Å (4 O), Zn at 2.06 Å (4 O)", "from_the_defect_Å": 3.24, "in_the_perfect_film": "Zn at 1.93 Å (3 O), Zn at 1.99 Å (4 O), Zn at 2.03 Å (4 O), Zn at 2.04 Å (4 O)", "moved_from_there_Å": 0.03, "initial-state_shift_in_r²SCAN_eV": 0.56, "of_which_the_change_from_the_perfect_film_eV": 0.22, "shift_with_the_hole_eV": {"r²SCAN": 0.41, "LAK": 0.37, "HSE06": 0.42}}, {"line": "In 3d of atom 9", "is": "a metal with a share of the trapped electrons", "neighbours": "O at 2.05, 2.20, 2.39 and 2.41 Å; nearest metal In at 2.88 Å", "from_the_defect_Å": 1.31, "in_the_perfect_film": "O at 2.05, 2.14, 2.21, 2.21, 2.22 and 2.22 Å; nearest metal In at 2.93 Å", "moved_from_there_Å": 0.92, "s_electrons_gained_in_r²SCAN": 0.17, "initial-state_shift_in_r²SCAN_eV": 0.37, "of_which_the_change_from_the_perfect_film_eV": 0.74, "shift_with_the_hole_eV": {"r²SCAN": -0.29, "LAK": -0.29, "HSE06": -0.33}}], "other_atoms_within_4_Å": {"columns": "the atom (and its neighbours), its distance from the defect in Å, its initial-state shift in r²SCAN, and the change in that from the perfect film, in eV", "rows": ["Zn 56 (3 O, was 4 O) 2.11 0.96 0.64", "In 11 (5 O, was 6 O) 2.36 0.04 0.35", "O 150 (In3Zn) 2.78 -0.02 0.14", "O 93 (In2Ga) 2.94 -0.28 -0.08", "O 96 (In4) 2.95 0.23 0.07", "O 121 (InGaZn) 3.02 -0.13 0.20", "Zn 63 (4 O, was 5 O) 3.06 0.57 0.55", "O 94 (InZn2, was InZn3) 3.08 -0.27 -0.12", "O 120 (Ga2Zn) 3.09 0.38 0.20", "Zn 61 (4 O) 3.10 0.32 0.10", "O 117 (InGaZn2) 3.15 0.92 0.14", "O 138 (In2GaZn) 3.15 0.11 0.03", "O 133 (In3Zn) 3.36 -0.20 -0.15", "O 75 (Zn4) 3.42 0.63 0.16", "Zn 60 (4 O) 3.64 0.16 0.24", "Zn 44 (4 O) 3.70 0.31 0.08", "Zn 57 (4 O) 3.75 0.07 0.08", "Ga 24 (4 O) 3.76 -0.21 -0.10", "O 140 (In3Zn) 3.86 0.08 0.12"]}, "initial-state_shifts_in_r²SCAN_of_the_cell's_89_O": {"mean_change_from_the_perfect_film_of_the_12_within_4_Å_eV": 0.08, "greatest_eV": {"here": 0.92, "at_the_same_sites_in_the_perfect_film": 0.89}, "number_over_+0.8_eV": {"here": 2, "at_the_same_sites_in_the_perfect_film": 1}}, "mean_seconds_for_one_hole_on_16_vCPUs,_with_the_last_two_starting_from_r²SCAN's_orbitals": {"the start in PBEsol": 240, "r²SCAN": 439, "LAK": 612, "HSE06": 2607}, "run_times": ["r²SCAN ground state, with core levels and field gradients, in VASP, 2 runs (161 to 162 atoms): 465 to 673 s each on 16 vCPUs (AMD EPYC, Intel Xeon).", "single points with a core hole in r²SCAN, then LAK, then HSE06, in VASP, 2 runs (161 atoms): 3,713 to 4,086 s each on 16 vCPUs (AMD EPYC, Intel Xeon).", "LAK ground state, with core levels and field gradients, in VASP (161 atoms): 558 s on 16 vCPUs (Intel Xeon).", "HSE06 ground state, with core levels and field gradients, in VASP (161 atoms): 2,509 s on 16 vCPUs (Intel Xeon)."]}